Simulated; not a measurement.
{"formula": "Sc2Pd5Ag", "space_group": "Pbam", "property": "electric field gradients and quadrupole couplings", "method": {"name": "r²SCAN", "program": "our DFT code", "known_error": "In our tests on 74 crystals, 83 quadrupole couplings of various elements lay typically 10% from the measured ones, and within 25% four times in five, though small ones can be far off."}, "notes": ["The gradients are for atoms at rest. Vzz is the tensor's principal value of largest size. A coupling is the size of eQVzz/h, for the isotope's tabulated quadrupole moment Q (Stone, IAEA, INDC(NDS)-0833, 2021). A site's number counts its element's sites in the structure's order."], "caution": "Some of these results are doubtful; see the notes after them.", "values": {"sites": {"Sc": {"Vzz_1e21_V_per_m2": -0.34, "asymmetry": 0.29, "Vzz_axis": "at 43° to its shortest bond (to Pd)", "isotope": "45Sc", "quadrupole_coupling_size_MHz": 1.82, "highest_NQR_line_MHz": 0.386}, "Pd1": {"Vzz_1e21_V_per_m2": -9.24, "asymmetry": 0.14, "isotope": "105Pd", "quadrupole_coupling_size_MHz": 148, "highest_NQR_line_MHz": 44.1}, "Pd2": {"Vzz_1e21_V_per_m2": -9.23, "asymmetry": 0.08, "isotope": "105Pd", "quadrupole_coupling_size_MHz": 147, "highest_NQR_line_MHz": 44.1}, "Pd3": {"Vzz_1e21_V_per_m2": -9.3, "asymmetry": 0.08, "isotope": "105Pd", "quadrupole_coupling_size_MHz": 148, "highest_NQR_line_MHz": 44.4}, "Ag": {"Vzz_1e21_V_per_m2": -6.76, "asymmetry": 0.17}}}, "structure": {"cell": {"a": 5.621, "b": 11.225, "c": 4.044}, "sites": [["Sc", "4g", 0.2252, 0.1322, 0], ["Pd", "2b", 0, 0, 0.5], ["Pd", "4g", 0.2357, 0.3776, 0], ["Pd", "4h", 0.0208, 0.7499, 0.5], ["Ag", "2d", 0, 0.5, 0.5]], "relaxed_in": "r²SCAN", "starting_structure": "a calculated one from the Alexandria database"}, "ground_state": {"method": "r²SCAN", "program": "our DFT code", "energy_above_hull_meV_per_atom": 0, "magnetic_order": "none"}, "notes_on_the_results": {"notes": ["At Sc, a coarser mesh of k-points changes the gradient by 13%.", "The gradient at Pd1, Pd2 and Pd3 is what is left of large parts that cancel. In our repeats of gradients over 0.3 × 10²¹ V/m² that passed our other checks, our DFT code's and VASP's sizes differed by over a quarter at 3 of 36 sites of Pd and 12 of 55 of Pt.", "At Pd1, Pd2, Pd3 and Ag, a coarser mesh of k-points may change the gradient by up to a quarter, or by 0.04 × 10²¹ V/m² where it is small."]}, "run_times": {"this_property": ["Our DFT code, r²SCAN single point with electric field gradients, 2 runs (16 atoms): 19 s (378 k-points) and 20 s (704 k-points) on 16 vCPUs (AMD EPYC)."]}}